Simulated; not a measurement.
{"formula": "RbIF2", "space_group": "R-3m", "property": "orbital make-up of the electronic states", "method": {"name": "r²SCAN, with Löwdin's projections of the states", "program": "our DFT code", "known_error": "In our tests on 61 crystals, our DFT code and VASP agreed within 0.05 eV on a centre and 1 point on a share nine times in ten, but another choice of orbitals often changes a share by 10 to 60% of itself, and typically moves a centre by 0.1 eV, or by 0.3 for an early metal's d and 0.7 for a metal's p."}, "notes": ["Our DFT code projects the states on free atoms' orbitals, made orthogonal by Löwdin's method, and our own script averages over energy, so counts and shares are approximate.", "A shell's centre is the mean energy of the middle 80% of its filled states, over all its element's atoms, and its marks are the means around their 10% and 90% points. Its count includes its share of the bonds, so a formally empty shell has one too.", "What a shell has below the lowest energy that is counted, as in the 2s bands of N, O and F, is left out, so its count can be short.", "Energies are from the valence-band top, and states are counted down to −12 eV, or −17 for Rb 4p. A shell may have gaps between its marks, so its centre is a mean and needn't be a level. Weight in a distant band can pull a mark far out, and the centre too.", "The shares of the highest filled and the lowest empty state are means over any states that are degenerate with them. Those within 0.3 eV can differ, since a flatter band nearby can outweigh that state.", "The rest of the states lies in shells that aren't named, such as most elements' outer s, or in no orbital, as between the atoms. Most metals' empty p shells aren't projected on, so their neighbours' counts and shares take in part of that weight.", "These states are calculated without spin–orbit coupling, which would split I 5p and Rb 4p.", "The remaining notes are on the crystal's structure and ground state.", "The gap of a halide in r²SCAN is typically 25 to 35% too narrow, by our tests.", "With spin–orbit coupling a gap in r²SCAN is usually too narrow, so it needn't be nearer the real one than the gap without."], "structure": {"cell": {"a": 4.668, "c": 18.312}, "sites": [["Rb", "3a", 0, 0, 0], ["I", "3b", 0, 0, 0.5], ["F", "6c", 0, 0, 0.3849]], "relaxed_in": "r²SCAN", "starting_structure": "a calculated one from the Open Quantum Materials Database"}, "values": {"filled_shells": {"Rb 4p": {"electrons_per_atom": 6.0, "centre_eV": -9.19, "lower_mark_eV": -9.3, "upper_mark_eV": -9.1}, "I 5p": {"electrons_per_atom": 4.4, "centre_eV": -1.27, "lower_mark_eV": -5.0, "upper_mark_eV": -0.2}, "F 2p": {"electrons_per_atom": 5.7, "centre_eV": -3.74, "lower_mark_eV": -5.7, "upper_mark_eV": -2.5}}, "shares_within_0.3_eV_of_the_valence_band_top_percent": {"I 5p": 85, "F 2p": 15}, "shares_within_0.3_eV_of_the_conduction_band_bottom_percent": {"I 5p": 51, "F 2p": 17, "the rest": 31}, "shares_of_the_highest_filled_state_percent": {"I 5p": 85, "F 2p": 15}, "shares_of_the_lowest_empty_state_percent": {"I 5p": 48, "F 2p": 16, "the rest": 36}}, "ground_state": {"method": "r²SCAN", "program": "our DFT code", "energy_above_hull_meV_per_atom": 25, "magnetic_order": "none"}, "notes_on_the_results": {"notes": ["The highest energy at which Rb 4p holds most of the states is −9.10 eV, and the next band begins 3.15 eV above that."]}, "run_times": {"this_property": ["Our DFT code, r²SCAN single point with density of states (4 atoms, 7×7×7 k-mesh, 14×14×14 k-mesh for the density of states): 23 s on 4 vCPUs (Intel Xeon)."]}}